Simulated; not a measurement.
{"formula": "Sc6Co2Sn", "space_group": "Immm", "property": "orbital make-up of the electronic states", "method": {"name": "r²SCAN, with Löwdin's projections of the states", "program": "our DFT code", "known_error": "In our tests on 61 crystals, our DFT code and VASP agreed within 0.05 eV on a centre and 1 point on a share nine times in ten, but another choice of orbitals often changes a share by 10 to 60% of itself, and typically moves a centre by 0.1 eV, or by 0.3 for an early metal's d and 0.7 for a metal's p."}, "notes": ["Our DFT code projects the states on free atoms' orbitals, made orthogonal by Löwdin's method, and our own script averages over energy, so counts and shares are approximate.", "A shell's centre is the mean energy of the middle 80% of its filled states, over all its element's atoms, and its marks are the means around their 10% and 90% points. Its count includes its share of the bonds, so a formally empty shell has one too.", "Energies are from the Fermi level, and states are counted down to −12 eV, or −17 for Sc 3d, Sn 5s and Sn 5p. A shell may have gaps between its marks, so its centre is a mean and needn't be a level. Weight in a distant band can pull a mark far out, and the centre too.", "Densities of states are of both spins, and are converged to about 5%, except beside narrow peaks and in dips. Those at the Fermi level are averaged over about 0.1 eV, so beside a steep edge they take in its tail.", "The rest of the states lies in shells that aren't named, such as most elements' outer s, or in no orbital, as between the atoms. Most metals' empty p shells aren't projected on, so their neighbours' counts and shares take in part of that weight.", "The d shell of Sc is wide enough to take in part of the neighbours' states, so its weight in the filled states and at the Fermi level can be too high.", "These states are calculated without spin–orbit coupling, which would split Sn 5p.", "The remaining notes are on the crystal's structure and ground state.", "r²SCAN puts the magnetic metals Cr, Fe and Co too low in energy beside many of their compounds, so one that has been made can seem unstable, most of all where that element is among its competing phases."], "caution": "The crystal's structure or ground state is in some doubt; see the notes after the results.", "values": {"filled_shells": {"Sc 3d": {"electrons_per_atom": 1.9, "centre_eV": -1.46, "lower_mark_eV": -3.2, "upper_mark_eV": -0.2}, "Co 3d": {"electrons_per_atom": 8.0, "centre_eV": -1.74, "lower_mark_eV": -2.7, "upper_mark_eV": -0.8}, "Sn 5s": {"electrons_per_atom": 1.4, "centre_eV": -7.89, "lower_mark_eV": -8.4, "upper_mark_eV": -4.9}, "Sn 5p": {"electrons_per_atom": 3.5, "centre_eV": -2.57, "lower_mark_eV": -4.1, "upper_mark_eV": -1.1}}, "states_at_the_fermi_level_per_eV_per_atom": 0.55, "mean_states_per_eV_per_atom_in_ranges_from_the_fermi_level": {"−1.5 to 0 eV": 1.07, "−0.3 to 0 eV": 0.87, "0 to 0.3 eV": 0.63, "0 to 1.5 eV": 1.21}, "shares_at_the_fermi_level_percent": {"Sc 3d": 68, "Co 3d": 12, "Sn 5p": 1, "the rest": 19}, "states_at_the_fermi_level_per_eV_per_atom_of_its_element": {"Sc 3d": 0.56, "Co 3d": 0.31, "Sn 5s": 0.007, "Sn 5p": 0.058}}, "structure": {"cell": {"a": 8.831, "b": 8.931, "c": 9.215}, "sites": [["Sc", "8l", 0, 0.2847, 0.2354], ["Sc", "8m", 0.1922, 0, 0.176], ["Sc", "8n", 0.2842, 0.3128, 0], ["Co", "4g", 0, 0.1545, 0], ["Co", "4i", 0, 0, 0.3814], ["Sn", "2b", 0, 0.5, 0.5], ["Sn", "2d", 0.5, 0, 0.5]], "relaxed_in": "r²SCAN", "starting_structure": "a calculated one from the Alexandria database"}, "ground_state": {"method": "r²SCAN", "program": "our DFT code", "energy_above_hull_meV_per_atom": 17, "magnetic_order": "ferrimagnetic", "kind_of_order_is_decided_in_this_method": false}, "notes_on_the_results": {"notes": ["Within 1.5 eV of the Fermi level the density of states, per eV and atom and averaged over about 0.1 eV, is highest (2.00) at +1.05 eV. Within 1.5 eV of the Fermi level it is lowest (0.53) at +0.05 eV.", "The remaining notes are on the crystal's structure and ground state.", "The magnetic order is undecided, since the lowest states are too close to rank with confidence. DFT often gives a metal weak moments that the real one lacks, so this one's may not be real."]}, "run_times": {"this_property": ["Our DFT code, r²SCAN single point with density of states (18 atoms, 6×6×6 k-mesh, 11×11×11 k-mesh for the density of states, spin-polarised): 4.4 min on 16 vCPUs (AMD EPYC)."]}}